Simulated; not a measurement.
{"material": "amorphous B₀.₆Ti₀.₄O₁.₄₆N₀.₁₆ on InP", "family": "amorphous insulators on silicon, germanium and other cubic channels", "design": {"channel": "InP", "host": "B", "guest": "Ti", "share": 0.4, "nitrogen": 0.1}, "what": "one cell of amorphous B₀.₆Ti₀.₄O₁.₄₆N₀.₁₆", "formula": "Ti18B27N7O66", "method": "Quenched from the melt with the learned potential PET-MAD, which also gave the vibrations, and relaxed with its cell in r²SCAN (our DFT code). The gap with vibrations is from one snapshot, so its difference from the gap at rest is noisy. A gap is at Γ. It passes over one filled level for every 20 anions, and up to as many empty ones that are spread over fewer than ten atoms. The optical permittivity is from r²SCAN in VASP.", "check_against_measurements": {"summary": "This method failed its check, against internal photoemission from one group on 12 channels and photoemission from seven groups on silicon. Between channels, a change in the insulator's conduction edge over the channel's valence edge was 0.68 eV off (root mean square), where 0.5 was allowed and predicting no change gives 0.70. A change of insulator was 0.69 eV off for electrons, against 0.64, and 0.87 for holes, against 0.92. Without silica, both were about twice as far off as predicting no change. Against internal photoemission, the conduction edges of insulators other than silica lay 0.5 eV too low on silicon, on average, and 0.5 eV too high on germanium. Barriers for holes were 0.7 eV too high on average, and Al₂O₃'s and HfO₂'s on silicon 0.9 to 2.3 eV too high. Nine of the alloy channels weren't compared, SiGe among them. The channel's gap, which the barrier for electrons subtracts, is unchecked, as are the density, the permittivity and the bonds.", "properties": {}}, "caveats": ["By our own rule, a cell is partly crystallised if its cations' strongest Bragg peak is over half a perfect crystal's. Glassy ones have 0.15 to 0.4 of it, and some lie between.", "The hybrid's gaps of these glasses can miss those of real films by about 2 eV either way. Silica's is 9.9 eV against a measured 8.9 (Afanas'ev and Stesmans, 2000)."], "quench_ps": 14.7, "partly_crystallised": false, "density_g_cm3": 2.252, "optical_permittivity_zz": 2.857, "gap_ev": {"r2scan": 3.535, "hse06": 4.714, "dielectric_dependent_pbe0": 6.435, "dielectric_dependent_pbe0_with_vibrations": 6.251}, "cations": {"B": {"anions_around": 2.926, "median_bond_angstrom": 1.37}, "Ti": {"anions_around": 4.833, "median_bond_angstrom": 1.851}}, "largest_force_left_ev_angstrom": 0.019, "structure_from_learned_potential": {"lattice_angstrom": [[11.874, 0.0, 0.0], [0.0, 11.874, 0.0], [0.0, 0.0, 11.874]], "sites_fractional": [["O", 0.1142, 0.2606, 0.1723], ["B", 0.0806, 0.7875, 0.7728], ["O", 0.3106, 0.597, 0.383], ["O", 0.0021, 0.6199, 0.2948], ["B", 0.7701, 0.6865, 0.4731], ["O", 0.7146, 0.4871, 0.9854], ["B", 0.1185, 0.2258, 0.2841], ["O", 0.8434, 0.195, 0.4512], ["O", 0.4732, 0.1349, 0.4188], ["B", 0.0268, 0.3476, 0.8882], ["O", 0.2227, 0.2031, 0.3302], ["O", 0.4825, 0.2179, 0.7737], ["N", 0.9112, 0.345, 0.8585], ["O", 0.185, 0.745, 0.4374], ["O", 0.7801, 0.0693, 0.7583], ["O", 0.0088, 0.7046, 0.999], ["O", 0.8127, 0.5634, 0.137], ["O", 0.6361, 0.2762, 0.1154], ["B", 0.939, 0.7212, 0.9101], ["B", 0.0797, 0.0752, 0.8462], ["O", 0.2254, 0.7755, 0.1085], ["O", 0.8099, 0.2019, 0.9715], ["O", 0.3479, 0.7616, 0.5896], ["O", 0.4151, 0.7769, 0.9627], ["O", 0.5165, 0.9903, 0.8383], ["B", 0.7154, 0.5176, 0.098], ["Ti", 0.4206, 0.0552, 0.7291], ["O", 0.2893, 0.2795, 0.8449], ["B", 0.3128, 0.745, 0.1747], ["B", 0.4034, 0.5436, 0.3642], ["O", 0.4288, 0.1546, 0.0161], ["Ti", 0.0864, 0.2764, 0.6743], ["O", 0.2078, 0.3484, 0.6162], ["B", 0.9118, 0.9049, 0.3721], ["Ti", 0.8436, 0.0644, 0.8942], ["O", 0.4807, 0.9948, 0.6091], ["O", 0.6953, 0.0712, 0.5766], ["B", 0.814, 0.2948, 0.8997], ["O", 0.3313, 0.9206, 0.7809], ["Ti", 0.374, 0.1777, 0.3059], ["O", 0.9519, 0.8048, 0.3345], ["O", 0.9876, 0.9862, 0.3978], ["O", 0.7979, 0.1469, 0.2127], ["Ti", 0.4215, 0.2716, 0.9236], ["O", 0.825, 0.5292, 0.6913], ["Ti", 0.216, 0.8293, 0.5615], ["O", 0.7992, 0.9294, 0.381], ["B", 0.734, 0.7341, 0.8639], ["N", 0.5343, 0.3967, 0.9207], ["B", 0.078, 0.3382, 0.0973], ["B", 0.2672, 0.7075, 0.3694], ["O", 0.4606, 0.3809, 0.6147], ["O", 0.3106, 0.772, 0.2865], ["O", 0.7229, 0.6567, 0.5726], ["N", 0.7506, 0.9898, 0.9972], ["Ti", 0.5697, 0.0415, 0.4923], ["B", 0.4921, 0.4938, 0.6401], ["O", 0.324, 0.4722, 0.7628], ["O", 0.1051, 0.7979, 0.6609], ["O", 0.3834, 0.0747, 0.193], ["O", 0.2217, 0.9832, 0.5483], ["O", 0.7113, 0.315, 0.6351], ["B", 0.462, 0.0945, 0.1116], ["Ti", 0.8279, 0.2593, 0.3189], ["O", 0.3557, 0.4175, 0.9936], ["N", 0.1612, 0.8245, 0.8569], ["O", 0.2064, 0.5862, 0.9367], ["Ti", 0.1601, 0.7216, 0.9807], ["O", 0.6812, 0.316, 0.3335], ["O", 0.4748, 0.5867, 0.9755], ["B", 0.6533, 0.4122, 0.925], ["B", 0.6945, 0.9038, 0.9546], ["B", 0.757, 0.6209, 0.6762], ["N", 0.6482, 0.8139, 0.9031], ["O", 0.8267, 0.7221, 0.9307], ["O", 0.0615, 0.1697, 0.7857], ["O", 0.8919, 0.3961, 0.2861], ["O", 0.4004, 0.6805, 0.1353], ["O", 0.1125, 0.1506, 0.5639], ["B", 0.2274, 0.9242, 0.8319], ["Ti", 0.8352, 0.3806, 0.7085], ["O", 0.991, 0.0238, 0.9004], ["B", 0.4283, 0.6948, 0.6386], ["Ti", 0.4879, 0.8403, 0.8415], ["O", 0.0979, 0.3938, 0.8072], ["O", 0.0213, 0.2086, 0.3422], ["O", 0.7205, 0.6847, 0.7638], ["Ti", 0.3343, 0.3032, 0.6851], ["O", 0.4873, 0.7386, 0.727], ["N", 0.3027, 0.147, 0.6492], ["O", 0.6245, 0.4973, 0.1641], ["O", 0.7051, 0.7522, 0.4031], ["O", 0.6041, 0.9234, 0.4029], ["O", 0.4879, 0.4861, 0.3453], ["O", 0.57, 0.0601, 0.1243], ["B", 0.9427, 0.6937, 0.3584], ["B", 0.4288, 0.6805, 0.0233], ["B", 0.2148, 0.0928, 0.5852], ["Ti", 0.5959, 0.3375, 0.7275], ["O", 0.5838, 0.4946, 0.7087], ["O", 0.0492, 0.4463, 0.1218], ["O", 0.4397, 0.2958, 0.2423], ["O", 0.9545, 0.3253, 0.6238], ["N", 0.7124, 0.3379, 0.8464], ["O", 0.1864, 0.0307, 0.8493], ["O", 0.9783, 0.7405, 0.8017], ["B", 0.7035, 0.8664, 0.3937], ["B", 0.7913, 0.0653, 0.6401], ["O", 0.8758, 0.6532, 0.4449], ["O", 0.0779, 0.3082, 0.9847], ["B", 0.455, 0.4751, 0.9674], ["Ti", 0.974, 0.1164, 0.4752], ["Ti", 0.9394, 0.5121, 0.2067], ["Ti", 0.2395, 0.4469, 0.8738], ["Ti", 0.7012, 0.1414, 0.0991], ["Ti", 0.5797, 0.3682, 0.2378], ["O", 0.4425, 0.5874, 0.5958], ["O", 0.8969, 0.0547, 0.5997]]}, "structure_after_r2scan": {"lattice_angstrom": [[12.096, -0.079, -0.376], [-0.079, 11.478, 0.148], [-0.376, 0.148, 12.269]], "sites_fractional": [["O", 0.1161, 0.2488, 0.1814], ["B", 0.0744, 0.7856, 0.7403], ["O", 0.3306, 0.6199, 0.3618], ["O", 0.9848, 0.5828, 0.3305], ["B", 0.7436, 0.6553, 0.4675], ["O", 0.7186, 0.4977, 0.9903], ["B", 0.1469, 0.2073, 0.2866], ["O", 0.8636, 0.1899, 0.4168], ["O", 0.4971, 0.1324, 0.4118], ["B", 0.0234, 0.3552, 0.9019], ["O", 0.2588, 0.1941, 0.313], ["O", 0.48, 0.2268, 0.7843], ["N", 0.9079, 0.3619, 0.8689], ["O", 0.2003, 0.754, 0.4229], ["O", 0.7963, 0.0827, 0.7532], ["O", 0.0107, 0.7091, 0.962], ["O", 0.8324, 0.5663, 0.1361], ["O", 0.6764, 0.2722, 0.1453], ["B", 0.9382, 0.7256, 0.8743], ["B", 0.0647, 0.0622, 0.8337], ["O", 0.2243, 0.8011, 0.0703], ["O", 0.8223, 0.2067, 0.9772], ["O", 0.3273, 0.7751, 0.6097], ["O", 0.4299, 0.7901, 0.977], ["O", 0.5226, 0.9997, 0.8401], ["B", 0.7306, 0.5251, 0.0991], ["Ti", 0.4255, 0.0638, 0.73], ["O", 0.2882, 0.2759, 0.8483], ["B", 0.2949, 0.761, 0.152], ["B", 0.4131, 0.5612, 0.3326], ["O", 0.4304, 0.1463, 0.0154], ["Ti", 0.0696, 0.2797, 0.6887], ["O", 0.1901, 0.3561, 0.6387], ["B", 0.9052, 0.8775, 0.4074], ["Ti", 0.8587, 0.0738, 0.8884], ["O", 0.4857, 0.0055, 0.6155], ["O", 0.7047, 0.0826, 0.5758], ["B", 0.8154, 0.3063, 0.9096], ["O", 0.3336, 0.9356, 0.7878], ["Ti", 0.4026, 0.1662, 0.2913], ["O", 0.9401, 0.7698, 0.3823], ["O", 0.9851, 0.9607, 0.4245], ["O", 0.8039, 0.1056, 0.2111], ["Ti", 0.423, 0.2698, 0.926], ["O", 0.81, 0.5462, 0.7036], ["Ti", 0.2038, 0.8364, 0.548], ["O", 0.7966, 0.9082, 0.4151], ["B", 0.7293, 0.7444, 0.8402], ["N", 0.5369, 0.399, 0.9412], ["B", 0.0835, 0.3371, 0.1121], ["B", 0.268, 0.7233, 0.3471], ["O", 0.4493, 0.3901, 0.628], ["O", 0.2747, 0.7897, 0.2558], ["O", 0.6938, 0.6403, 0.5631], ["N", 0.7655, 0.9928, 0.9828], ["Ti", 0.5768, 0.037, 0.5048], ["B", 0.4799, 0.5051, 0.6531], ["O", 0.3225, 0.4805, 0.7746], ["O", 0.0894, 0.798, 0.631], ["O", 0.416, 0.0552, 0.1895], ["O", 0.2179, 0.995, 0.5473], ["O", 0.7021, 0.3246, 0.6544], ["B", 0.4787, 0.0828, 0.1034], ["Ti", 0.7954, 0.2439, 0.2944], ["O", 0.3595, 0.4137, 0.9962], ["N", 0.1639, 0.8162, 0.8194], ["O", 0.2107, 0.5859, 0.9401], ["Ti", 0.1584, 0.7285, 0.9533], ["O", 0.6784, 0.3259, 0.348], ["O", 0.4747, 0.5909, 0.9977], ["B", 0.653, 0.4177, 0.9364], ["B", 0.7045, 0.9048, 0.9449], ["B", 0.7346, 0.6291, 0.6693], ["N", 0.6516, 0.8148, 0.8955], ["O", 0.8292, 0.7261, 0.8942], ["O", 0.0288, 0.1696, 0.7988], ["O", 0.8892, 0.3562, 0.2493], ["O", 0.3801, 0.6863, 0.1346], ["O", 0.1066, 0.1553, 0.5862], ["B", 0.2237, 0.9255, 0.8072], ["Ti", 0.8293, 0.3936, 0.7211], ["O", 0.9916, 0.9964, 0.892], ["B", 0.4091, 0.7049, 0.6546], ["Ti", 0.4895, 0.8459, 0.8521], ["O", 0.0959, 0.39, 0.8232], ["O", 0.0731, 0.1753, 0.3599], ["O", 0.7016, 0.712, 0.7371], ["Ti", 0.3244, 0.3141, 0.694], ["O", 0.4688, 0.7419, 0.7449], ["N", 0.3044, 0.1564, 0.6526], ["O", 0.6469, 0.5055, 0.1659], ["O", 0.6946, 0.7305, 0.3907], ["O", 0.6042, 0.9061, 0.4306], ["O", 0.4902, 0.4965, 0.3147], ["O", 0.5867, 0.0534, 0.103], ["B", 0.9206, 0.6532, 0.3871], ["B", 0.4273, 0.688, 0.0352], ["B", 0.2111, 0.1026, 0.5939], ["Ti", 0.5927, 0.3467, 0.7411], ["O", 0.573, 0.5075, 0.7225], ["O", 0.0664, 0.4485, 0.1447], ["O", 0.4621, 0.288, 0.222], ["O", 0.9427, 0.3447, 0.6409], ["N", 0.7073, 0.3428, 0.8615], ["O", 0.1681, 0.0289, 0.81], ["O", 0.9727, 0.7444, 0.7698], ["B", 0.6977, 0.8477, 0.4107], ["B", 0.8038, 0.0806, 0.6376], ["O", 0.8411, 0.6031, 0.4496], ["O", 0.0705, 0.317, 0.0009], ["B", 0.4582, 0.4761, 0.9825], ["Ti", 0.9851, 0.1104, 0.4689], ["Ti", 0.9455, 0.4949, 0.2138], ["Ti", 0.2421, 0.446, 0.8793], ["Ti", 0.7202, 0.1301, 0.0922], ["Ti", 0.5921, 0.3746, 0.2355], ["O", 0.4266, 0.5997, 0.6075], ["O", 0.9036, 0.0757, 0.598]]}, "run_times": ["r²SCAN and HSE06 on the channel's crystal in our DFT code (8 atoms): 28 s on 16 vCPUs (AMD EPYC).", "melt, quench and vibrations of the glass with PET-MAD, 6 runs (118 atoms): 1,337 to 2,561 s each on 4 vCPUs (AMD EPYC, Intel Xeon).", "r²SCAN relaxation of the glass in our DFT code, 6 runs (118 atoms): 423 to 1,026 s each on 16 vCPUs (AMD EPYC, Intel Xeon).", "levels of the glass in our DFT code, once with HSE06 and twice with dielectric-dependent PBE0, 6 runs (118 atoms): 294 to 524 s each on 16 vCPUs (AMD EPYC, Intel Xeon).", "melt and quench of the insulator on the channel with PET-MAD, 10 runs (270 atoms): 681 to 2,494 s each on 16 vCPUs (AMD EPYC, Intel Xeon).", "r²SCAN relaxation of the stack in our DFT code, 10 runs (270 atoms): 243 to 855 s each on 16 vCPUs (AMD EPYC, Intel Xeon)."]}